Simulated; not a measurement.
{"formula": "Na3ZnIn3Cl8", "space_group": "R-3m", "property": "band gap", "method": {"name": "HSE06, without phonons or spin–orbit coupling, but for the values that name the coupling", "program": "dft", "known_error": "In our tests on 31 oxides and halides of Zn, Cd, Ga, In, Ge, Sn or Sb, HSE06's gap was nearly always narrower than the measured one, by 0.55 eV on average."}, "notes": ["Coordinates of k are in the reciprocal axes of the conventional cell."], "values": {"band_gap_eV": 3.06, "gap_type": "indirect", "valence_top_at": "zone-boundary point k = (0, 0, 1.5)", "conduction_bottom_at": "Γ", "least_direct_gap_eV": 3.45, "least_direct_gap_at": "zone-boundary point k = (0, 0, 1.5)", "band_gap_with_spin_orbit_eV": 3.04}, "structure": {"cell": {"a": 7.88, "c": 22.261}, "sites": [["Na", "9d", 0.5, 0, 0.5], ["Zn", "3b", 0, 0, 0.5], ["In", "9e", 0.5, 0, 0], ["Cl", "6c", 0, 0, 0.2359], ["Cl", "18h", 0.15, 0.85, 0.5639]], "relaxed_in": "r²SCAN+rVV10", "starting_structure": "a calculated one from the Alexandria database"}, "ground_state": {"method": "r²SCAN+rVV10", "program": "dft", "energy_above_hull_meV_per_atom": 67, "band_gap_eV": 2.54, "magnetic_order": "none"}, "notes_on_the_results": {"notes": ["The gap with spin–orbit coupling is HSE06's, less the 0.02 eV that the coupling takes from the gap in r²SCAN on this structure."]}, "run_times": {"this_property": ["HSE06 single point with band energies (15 atoms, 25 k-points, bands at 4 k-points): 52 s on 16 vCPUs (Intel Xeon).", "r²SCAN single point, 2 runs (15 atoms): 6 s (25 k-points) and 16 s (100 k-points) on 4 vCPUs (Intel Xeon).", "r²SCAN single point with band energies (15 atoms, 25 k-points, bands at 38 k-points): 13 s on 16 vCPUs (Intel Xeon).", "r²SCAN single point with band energies (15 atoms, 25 k-points, bands at 6 k-points): 7 s on 4 vCPUs (Intel Xeon).", "r²SCAN+SOC single point with band energies (15 atoms, 25 k-points, with a search for the band edges over many further k-points): 17 s on 16 vCPUs (Intel Xeon).", "Together these used 24 vCPU-minutes.", "Of these, the runs added for a study of the band edges with spin–orbit coupling (methods run: r²SCAN, r²SCAN+SOC) used 9.9 vCPU-minutes.", "A calculation may also rest on runs that weren't added for it."]}}